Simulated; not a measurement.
{"formula": "Ba2CaZn6", "space_group": "P6/mmm", "property": "Bader charges", "method": {"name": "r²SCAN, with Bader's analysis of the density", "program": "our DFT code", "known_error": "In our tests on over 100 crystals, our DFT code's and VASP's mean charges of an element differed by 0.01 e in the median, and by about 0.3 e at most, in perchlorates, where our DFT code's match a calculation with all the electrons."}, "notes": ["A Bader charge is not an oxidation state: in a salt it's usually smaller, and in an alloy it also counts how the atoms share the space.", "Our own script averages the atoms' charges, and gives any maximum of the density on a bond between two like atoms of a non-metal or metalloid to those atoms.", "Electrons between the atoms, as in an electride, count as an atom's unless the density has a maximum there."], "structure": {"cell": {"a": 7.861, "c": 4.417}, "sites": [["Ba", "2c", "1/3", "2/3", 0], ["Ca", "1a", 0, 0, 0], ["Zn", "6k", 0.3234, 0, 0.5]], "relaxed_in": "r²SCAN", "starting_structure": "a calculated one from the Alexandria database"}, "values": {"mean_charges_e": {"Ba": 1.17, "Ca": 1.4, "Zn": -0.62}, "mean_basin_volumes_Å3": {"Ba": 28.6, "Ca": 16.6, "Zn": 27.1}}, "ground_state": {"method": "r²SCAN", "program": "our DFT code", "energy_above_hull_meV_per_atom": 48, "magnetic_order": "none"}, "run_times": {"this_property": ["Our DFT code, r²SCAN single point with Bader charges (9 atoms, 539 k-points): 22 s on 4 vCPUs (AMD EPYC)."]}}